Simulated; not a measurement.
{"formula": "Cs2NaFeCl6", "space_group": "Fm-3m", "property": "the electronic and static permittivities, Born charges and optical vibrations at Γ", "method": {"name": "the dielectric response, starting from the crystal as relaxed in BLYP", "program": "our DFT code", "run_in": "BLYP", "as_run": ["Our DFT code calculated the response to a field and the vibrations at Γ by perturbation theory in BLYP, for the relaxed crystal, in its magnetic order and averaged over that order's domains."], "by_quantity": ["birefringence: BLYP, of the electrons alone, at long wavelengths; in size", "refractive index: BLYP, of the electrons alone, at long wavelengths"], "in_general": "Perturbation theory gives the electronic permittivity and, except in most magnets, the Born charges. Where it can't take the ground state's functional, another stands in. Harmonic vibrations give the ions' part. Against measurements, r²SCAN's electronic permittivity was typically 5% off (HSE06's 2%), at worst 31% high or 66% low, and the top frequency 3%. Across 120 crystals, r²SCAN's static permittivity was typically 4% off below 20, and 21% above. Our DFT code gives the electrons' response and force constants. A repeat uses VASP. Our own scripts take slopes where runs give only forces or Berry phases, impose symmetry and sum rules, find the modes, and apply Gonze and Lee's formulas.", "caveats": ["In our tests r²SCAN's ε∞ was 7% above measurement in GaAs, but 29% in Cu₂O, whose band edge has d states."]}, "notes": ["Our DFT code calculated the response to a field and the vibrations at Γ by perturbation theory in BLYP, for the relaxed crystal, in its magnetic order and averaged over that order's domains."], "caution": "Some of these results are doubtful; see the notes after them.", "values": {"electronic_permittivity": 3.35, "static_permittivity": 13.5, "refractive_index": 1.831, "birefringence": 0, "lowest_optical_vibration_at_Γ_in_cm⁻¹": 40, "highest_vibration_at_Γ_without_the_longitudinal_shift_in_cm⁻¹": 250, "highest_vibration_at_Γ_with_the_longitudinal_shift_in_cm⁻¹": 250}, "structure": {"cell": {"a": 10.729}, "sites": [["Cs", "8c", 0.25, 0.25, 0.25], ["Na", "4a", 0, 0, 0], ["Fe", "4b", 0.5, 0.5, 0.5], ["Cl", "24e", 0.2704, 0, 0]], "relaxed_in": "BLYP", "starting_structure": "a measured one from the Crystallography Open Database"}, "notes_on_the_results": {"notes": ["Electronic permittivity ε∞, with the ions held: 3.35. Well below the gap and above the vibrations, the mean gives a refractive index of 1.831. In BLYP, whose gaps are usually too narrow, the least direct gap is only 0.83 eV, so the index and the figures that follow from it may be too large. In our tests r²SCAN's ε∞ was 7% above measurement in GaAs, but 29% in Cu₂O, whose band edge has d states.", "Born charges in e, as means over directions: Cs +1.31, Na +1.59, Fe +3.25, Cl −1.24 (principal values −2.09, −0.82 and −0.82).", "Static permittivity, with the ions free and the cell held: 13.5. Of the 10.1 that the ions add to the mean, 5.85 comes from the vibration at 95 cm⁻¹ (kinetic energy 74% Na and 18% Cl), 3.23 from that at 53 cm⁻¹ (52% Cs and 36% Cl) and 1.01 from that at 199 cm⁻¹ (62% Cl and 35% Fe). The polar vibrations' mean frequency, weighted by what each adds and taken over inverse squares, is 75 cm⁻¹.", "Optical vibrations at Γ, without the longitudinal shift, in cm⁻¹: 40 (×3), 44 (×3), 53* (×3), 92 (×3), 95* (×3), 122 (×2), 145 (×3), 163* (×3), 199* (×3), 250. Those marked * are infrared-active. The lowest one's kinetic energy is 100% Cl, and the highest one's 100% Cl. With the field that a long polar wave brings, the polar vibrations reach 242 cm⁻¹ at most, so the highest frequency is still the 250 of one that isn't polar."], "on_the_method": {"caveats": ["In BLYP, whose gaps are usually too narrow, the least direct gap is only 0.83 eV, so the index and the figures that follow from it may be too large."]}}, "run_times": {"this_calculation": ["Our DFT code, BLYP DFPT Γ-point phonons, permittivity and Born charges with their ground state (20 atoms, 36 k-points, 144-point k-mesh for the field's response in a reduced basis, spin-polarised): 13 min on 16 vCPUs (AMD EPYC)."]}}